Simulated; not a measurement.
{"formula": "PdSi", "space_group": "Pnma", "property": "dilute substitutional solute", "of": {"solute": "Sb"}, "method": {"name": "r²SCAN supercell, relaxed in a fixed cell and corrected for its strain", "program": "dft", "known_error": "In pure non-magnetic metals, plain r²SCAN missed 22 measured heats of solution by 0.13 eV on average and up to 0.5, 32 changes of volume by 0.6 Å³ and up to 3.8, with transition metals' the worst, and 18 bindings with a vacancy by 0.07 eV and up to 0.2, and all three heats at saturation were 0.3 to 0.7 eV too high; no compound was checked."}, "notes": ["One atom of Sb took the place of one of Si or Pd in a supercell of 64 atoms that repeats every 10.8 Å, and the atoms were relaxed in the fixed cell. Each of two unlike sites was calculated."], "values": {"replaces": "Si", "heat_of_solution_from_its_element_eV": 1.06, "chemical_potential_of_the_replaced_atom_for_that_heat_from_its_element_eV": 0.0, "heat_of_solution_at_saturation_eV": 1.06, "change_of_volume_Å3_per_solute_atom": 10.2}, "structure": {"cell": {"a": 5.582, "b": 3.451, "c": 6.132}, "sites": [["Pd", "4c", 0.0029, 0.25, 0.1912], ["Si", "4c", 0.1761, 0.25, 0.5723]], "relaxed_in": "r²SCAN", "starting_structure": "a measured one from the Crystallography Open Database"}, "ground_state": {"method": "r²SCAN", "program": "dft", "energy_above_hull_meV_per_atom": 2, "magnetic_order": "none"}, "notes_on_the_results": {"notes": ["Its heat of solution on Si is 1.06 eV, counted from rhombohedral Sb (space group R-3m). That is for the growth of the host that favours the solute most, with a chemical potential, counted from the element at 0 K, of 0.00 eV for Si, in equilibrium with elemental Si. The heat would be 3.18 eV on Pd, in the growth that favours each. None of the compounds of Sb that were calculated would form first in that growth, so the heat at saturation is the same. The higher the heat at saturation, the less dissolves.", "With the Sb on Si, relaxing moves the nearest atoms: 6 Pd by 0.13 Å outwards on average; 2 Si by 0.08 Å outwards. The Sb ends 0.06 Å off the site, and as nearest neighbours has 6 Pd at 2.60 to 2.69 Å and 2 Si at 2.86 Å. By the cell's stress and the host's bulk modulus, each atom of Sb would swell the crystal by 10.2 Å³, or 69% of a mean atom's volume. For the fixed cell's strain, 0.04 eV has been taken off its energy there. For a large misfit, larger cells changed the heats by up to 0.2 eV in our three tests, and may change them by more. This state has no moments, and no run started with one on the solute.", "On Pd the Sb would change the volume by +15.2 Å³, and has 6 Si at 2.59 to 2.83 Å and 4 Pd at 2.86 to 3.12 Å.", "No site between the atoms was calculated. Each cell was relaxed again after the Sb had been pushed 0.3 Å off its place, so that no symmetry could hold it. That gained no more than 0.02 eV. A lower form may still have been missed. Zero-point motion and the entropy of vibrations are left out."]}, "run_times": {"this_property": ["Choice of a supercell: 3 s on 16 vCPUs (AMD EPYC).", "r²SCAN single point (8 atoms, 1,536 k-points): 10 s on 16 vCPUs (AMD EPYC).", "r²SCAN single point, 6 runs: from 9 s (8 atoms, 1,536 k-points) to 2.9 min (64 atoms, 192 k-points) on 16 vCPUs, summing to 8.2 min.", "r²SCAN relaxation in a fixed cell, 6 runs (64 atoms, 16 k-points): from 32 s (4 steps) to 65 s (5 steps) on 16 vCPUs (AMD EPYC), summing to 4.4 min.", "Together these used 3.4 vCPU-hours.", "Its runs, timed or not, include those on the perfect crystal, but not any shared ones behind its elements' energies and its competing phases."]}}